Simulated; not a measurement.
{"formula": "Hf3Ni4Bi2Sb2", "space_group": "I-42m", "property": "orbital make-up of the electronic states", "method": {"name": "r²SCAN, with Löwdin's projections of the states", "program": "our DFT code", "known_error": "In our tests on 61 crystals, our DFT code and VASP agreed within 0.05 eV on a centre and 1 point on a share nine times in ten, but another choice of orbitals often changes a share by 10 to 60% of itself, and typically moves a centre by 0.1 eV, or by 0.3 for an early metal's d and 0.7 for a metal's p."}, "notes": ["Our DFT code projects the states on free atoms' orbitals, made orthogonal by Löwdin's method, and our own script averages over energy, so counts and shares are approximate.", "A shell's centre is the mean energy of the middle 80% of its filled states, over all its element's atoms, and its marks are the means around their 10% and 90% points. Its count includes its share of the bonds, so a formally empty shell has one too.", "Energies are from the valence-band top, and states are counted down to −12 eV, or −17 for Hf 5d, Bi 6s, Bi 6p, Sb 5s and Sb 5p. A shell may have gaps between its marks, so its centre is a mean and needn't be a level. Weight in a distant band can pull a mark far out, and the centre too.", "The shares of the highest filled and the lowest empty state are means over any states that are degenerate with them. Those within 0.3 eV can differ, since a flatter band nearby can outweigh that state.", "The rest of the states lies in shells that aren't named, such as most elements' outer s, or in no orbital, as between the atoms. Most metals' empty p shells aren't projected on, so their neighbours' counts and shares take in part of that weight.", "These states are calculated without spin–orbit coupling, which would split Bi 6p, Hf 5d and Sb 5p."], "caution": "The crystal's structure or ground state is in some doubt; see the notes after the results.", "values": {"filled_shells": {"Hf 5d": {"electrons_per_atom": 3.1, "centre_eV": -2.44, "lower_mark_eV": -6.6, "upper_mark_eV": -0.4}, "Ni 3d": {"electrons_per_atom": 8.9, "centre_eV": -2.0, "lower_mark_eV": -3.2, "upper_mark_eV": -1.0}, "Bi 6s": {"electrons_per_atom": 1.6, "centre_eV": -11.54, "lower_mark_eV": -12.2, "upper_mark_eV": -7.8}, "Bi 6p": {"electrons_per_atom": 3.6, "centre_eV": -3.35, "lower_mark_eV": -5.4, "upper_mark_eV": -0.8}, "Sb 5s": {"electrons_per_atom": 1.5, "centre_eV": -9.77, "lower_mark_eV": -10.2, "upper_mark_eV": -6.6}, "Sb 5p": {"electrons_per_atom": 3.8, "centre_eV": -3.04, "lower_mark_eV": -5.3, "upper_mark_eV": -0.7}}, "shares_within_0.3_eV_of_the_valence_band_top_percent": {"Hf 5d": 45, "Ni 3d": 24, "Sb 5p": 15, "Bi 6p": 8, "the rest": 6}, "shares_within_0.3_eV_of_the_conduction_band_bottom_percent": {"Hf 5d": 41, "Ni 3d": 36, "Bi 6p": 9, "Sb 5p": 7, "Sb 5s": 1, "the rest": 5}, "shares_of_the_highest_filled_state_percent": {"Hf 5d": 60, "Ni 3d": 25, "Sb 5p": 10, "the rest": 4}, "shares_of_the_lowest_empty_state_percent": {"Ni 3d": 42, "Hf 5d": 39, "Bi 6p": 10, "Sb 5p": 4, "Sb 5s": 1, "the rest": 4}}, "structure": {"cell": {"a": 6.129, "c": 11.95}, "sites": [["Hf", "2a", 0, 0, 0], ["Hf", "4d", 0, 0.5, 0.25], ["Ni", "8i", 0.2359, 0.2359, 0.1261], ["Bi", "4e", 0, 0, 0.2689], ["Sb", "4c", 0, 0.5, 0]], "relaxed_in": "r²SCAN", "starting_structure": "a calculated one from the Open Quantum Materials Database"}, "ground_state": {"method": "r²SCAN", "program": "our DFT code", "energy_above_hull_meV_per_atom": 11, "magnetic_order": "none"}, "notes_on_the_results": {"notes": ["The remaining notes are on the crystal's structure and ground state.", "Without spin–orbit coupling, a narrow gap in r²SCAN of a compound of Sb, Te, Hg or Tl can be too wide as well as too narrow."]}, "run_times": {"this_property": ["Our DFT code, r²SCAN single point with density of states (11 atoms, 6×6×6 k-mesh, 10×10×10 k-mesh for the density of states): 39 s on 16 vCPUs (AMD EPYC)."]}}